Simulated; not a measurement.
{"formula": "Y4Ga2O9", "space_group": "P2_1/c", "property": "point defect", "of": {"defect": "interstitial Y"}, "method": {"name": "HSE06 supercell at one k-point, with the atoms held where r²SCAN left them after a search in PBEsol, and corrected for its size", "program": "VASP 6.6.1, with our DFT code for the band gap and the permittivities, and pydefect 0.10.1 for the correction"}, "notes": ["Charges from +3 to +1 were calculated, in a supercell of 120 atoms whose images lie 11.4 Å apart. There, at one mean-value k-point, away from Γ, VASP relaxed nine defect structures with PBEsol, and then, with r²SCAN, the best at each charge that the defect held. A relaxation stops, often at its first step in the second functional, once it is predicted to gain under 4 meV more in the first or 8 meV in the second, and that gain is counted. One that runs out of steps may have up to 50 meV left. The size correction (after Kumagai and Oba) uses a static permittivity of 12.8 to 14.7 by axis.", "Only its likeliest places were calculated, so a lower one may have been missed. Only the nearest neighbours are listed, so longer bonds may be left out.", "The remaining notes are on the crystal's structure and ground state.", "The gap in r²SCAN is typically 20 to 30% too narrow, by our tests."], "caution": "Some of these results are doubtful; see the notes after them.", "values": {"host_band_gap_eV": 5.34, "stable_charges": null, "transition_levels": [{"charges": "+3/+1", "above_valence_band_eV": 4.15, "below_conduction_band_eV": 1.19}, {"charges": "+1/0", "above_valence_band_eV": null, "below_conduction_band_eV": null}]}, "structure": {"cell": {"a": 7.359, "b": 10.535, "c": 11.307, "beta": 107.87}, "sites": [["Y", "4e", 0.0841, 0.115, 0.4095], ["Y", "4e", 0.236, 0.6183, 0.7201], ["Y", "4e", 0.2741, 0.1001, 0.7995], ["Y", "4e", 0.4079, 0.6309, 0.058], ["Ga", "4e", 0.0851, 0.6729, 0.3914], ["Ga", "4e", 0.4463, 0.1678, 0.1209], ["O", "4e", 0.0251, 0.5149, 0.3266], ["O", "4e", 0.0351, 0.2345, 0.7478], ["O", "4e", 0.1179, 0.7393, 0.5455], ["O", "4e", 0.1882, 0.0058, 0.6052], ["O", "4e", 0.3136, 0.2356, 0.9719], ["O", "4e", 0.3213, 0.7315, 0.387], ["O", "4e", 0.3342, 0.0009, 0.3915], ["O", "4e", 0.4333, -0.0018, 0.141], ["O", "4e", 0.4783, 0.2467, 0.7688]], "relaxed_in": "r²SCAN", "starting_structure": "a calculated one from the Materials Project"}, "ground_state": {"method": "r²SCAN", "program": "our DFT code", "energy_above_hull_meV_per_atom": 29, "magnetic_order": "none"}, "notes_on_the_results": {"notes": ["VASP then ran HSE06 on three of the defect's structures and on the perfect cell, with the atoms held. Those are the states that were stable in r²SCAN or might become so, and the hybrid hasn't tested any other charge. The valence-band top is the perfect cell's highest level, moved by r²SCAN's step from its k-point to the true top, and the gap of 5.3 eV is HSE06's by our DFT code.", "The study in r²SCAN has these doubts. No charge more negative than +1 was calculated. The defect may rearrange again to take more carriers, so which of those are stable isn't known. The hybrid ran only on its structures, so a level beside a charge of 0 isn't settled here either.", "As the Fermi level rises through the gap, the defect's charge seems to go from +3 to +1, then 0. (+3/+1) lies 4.15 eV above the valence-band top and 1.19 eV below the conduction-band bottom. It takes more than one electron at once (negative U), and there the charge +2 lies 0.32 eV higher. (+1/0) isn't settled: at a charge of 0, its electron might trap itself in so polar a crystal, and no distortion that would trap it was calculated. It isn't known whether the defect can turn negative.", "Counting from the valence-band top, the study from r²SCAN's energies, in the same gap, has (+3/+1) at 4.07 eV; (+1/0) not settled. Not all of that study's levels are settled.", "At a charge of +3, it has 6 O at 2.14 to 2.53 Å. At a charge of +1, it has 6 O at 2.08 to 2.47 Å, and one O atom has moved 1.6 Å off its site.", "HSE06 often makes so wide a gap too narrow, by a few tenths of an eV or, in the widest, by over 2 eV, so levels may lie further from one edge or both than is given, and one just inside the true gap may be missed."], "on_the_method": {"known_error": "This sort of defect wasn't checked systematically, but donors' levels deeper than 0.1 eV were 0.3 eV from measured ones on average, and anion vacancies' 0.5 eV."}}, "run_times": {"this_property": ["Our DFT code, r²SCAN single point (60 atoms, 12 k-points): 13 s on 16 vCPUs (Intel Xeon).", "Our DFT code, HSE06 single point with band energies (60 atoms, 6 k-points, bands at 1 k-point): 2.7 min on 32 vCPUs (Intel Xeon).", "Our DFT code, r²SCAN single point with band energies (60 atoms, 24 k-points, bands at 4 k-points): 22 s on 16 vCPUs (Intel Xeon).", "Our DFT code, r²SCAN DFPT Γ-point phonons, permittivity and Born charges with their ground state (60 atoms, 12 k-points, further k-points of its own for the field's response): 8.4 min on 16 vCPUs (Intel Xeon).", "pydefect, finite-size charge corrections, 15 runs: 2 to 4 s each on 4 vCPUs, summing to 43 s.", "Its runs, timed or not, include those on the perfect crystal, and the semilocal search for the defect's structures."]}}